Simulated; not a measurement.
{"formula": "Mg6Se5S", "space_group": "C2/m", "property": "point defect", "of": {"defect": "S vacancy"}, "method": {"name": "r²SCAN supercell at one k-point, searched from several starting structures in PBEsol, corrected for its size, and set against HSE06's band edges", "program": "VASP 6.6.1, with our DFT code for the band edges and the permittivity, and pydefect 0.10.1 for the correction", "known_error": "Seven anion vacancies' levels were 0.6 eV from measured ones on average; formation energies were 0.5 eV off for Schottky and Frenkel pairs, nearly all in halides, and a like calculation of neutral oxygen vacancies was 0.8 eV off."}, "notes": ["Charges from +2 to 0 were calculated, in a supercell of 48 atoms whose images lie 10.2 Å apart. There, at one mean-value k-point, away from Γ, VASP relaxed seven defect structures with PBEsol, and then, with r²SCAN, the best at each charge that the defect held. A relaxation stops, often at its first step in the second functional, once it is predicted to gain under 4 meV more in the first or 8 meV in the second, and that gain is counted. One that runs out of steps may have up to 50 meV left. The size correction (after Kumagai and Oba) uses a static permittivity of 17.1 to 17.2 by axis.", "Aligned by the mean electrostatic potential, HSE06's valence-band top lies 0.34 eV below r²SCAN's, and its conduction-band bottom 0.10 eV below r²SCAN's, whose gap is 2.54 eV with the supercell's settings. Unless it is said below, a deep level stays put while those edges move, so its depth changes by that edge's shift.", "The remaining notes are on the crystal's structure and ground state.", "The gap in r²SCAN is typically 20 to 30% too narrow, by our tests."], "caution": "Some of these results are doubtful; see the notes after them.", "values": {"host_band_gap_eV": 2.78, "stable_charges": [2, 1, 0], "further_charges_may_be_stable": true, "transition_levels": [{"charges": "+2/+1", "above_valence_band_eV": 2.1, "below_conduction_band_eV": 0.67}, {"charges": "+1/0", "above_valence_band_eV": 2.28, "below_conduction_band_eV": 0.5}], "formation_energy_with_fermi_level_at_valence_band_top_eV": {"+2": -2.82, "+1": -0.72, "0": 1.56}, "formation_energy_with_fermi_level_in_mid_gap_eV": -0.04, "growth_for_these_energies": {"favours_the_defect": "most", "chemical_potentials_from_elements_at_0_K_eV": {"S": -3.35}, "in_equilibrium_with": ["the phases into which the crystal would decompose, in its place", "elemental Mg", "solid MgS from the Materials Project"]}, "opposite_growth": {"chemical_potentials_from_elements_at_0_K_eV": {"S": -0.44}, "in_equilibrium_with": ["the phases into which the crystal would decompose, in its place", "solid MgS from the Materials Project", "solid MgSe from the Materials Project", "solid MgSe₂ from the Materials Project"], "adds_to_formation_energy_eV": 2.91}, "unpaired_electrons": {"+2": 0, "+1": 1, "0": 0}, "capture_of_a_carrier": {"charge_before": 1, "captures": "hole", "zero_phonon_line_eV": 2.1, "relaxation_energy_eV": 0.81, "mean_phonon_energy_meV": 30, "huang_rhys_factor": 27.4, "classical_barrier_to_nonradiative_capture_eV": 0.52, "emission_peak_if_radiative_eV": 1.29, "emission_width_at_300_K_eV": 0.51}}, "structure": {"cell": {"a": 6.65, "b": 11.519, "c": 6.648, "beta": 109.47}, "sites": [["Mg", "4i", 0.2573, 0, 0.7463], ["Mg", "8j", 0.2447, 0.3375, 0.7469], ["Se", "2a", 0, 0, 0], ["Se", "4g", 0, 0.3331, 0], ["Se", "4h", 0, 0.1669, 0.5], ["S", "2d", 0, 0.5, 0.5]], "relaxed_in": "r²SCAN", "starting_structure": "a calculated one from the Alexandria database"}, "ground_state": {"method": "r²SCAN", "program": "our DFT code", "energy_above_hull_meV_per_atom": 16, "magnetic_order": "none"}, "notes_on_the_results": {"notes": ["At a charge of +2, its 6 nearest Mg (at first 2.66 Å away) move about 0.35 Å outwards. At a charge of +1, with one unpaired electron, its 6 nearest Mg (at first 2.66 Å away) move about 0.15 Å outwards. At a charge of 0, its 6 nearest Mg (at first 2.66 Å away) move about 0.05 Å inwards.", "These energies put the crystal 16 meV per atom above its competing phases of other formulas, which is within the functional's error, so it is taken as level with them, which narrows the chemical potentials' range or fixes them.", "At a charge of +1 the defect can capture a hole from the valence-band top, which frees 2.10 eV. The atoms then move, by 2.7 amu^½ Å in mass-weighted distance, and give 0.81 eV to phonons, so the emission peaks at 1.29 eV. Of that relaxation, 0.33 eV is the correction for the cell's size, mostly for the ions' polarisation beyond it. The motion and its forces are only those within the cell. By the forces that set off that motion, the phonons' mean energy is 30 meV, and so the Huang–Rhys factor is 27. That makes the band 0.36 eV wide at half its height in the cold, and 0.51 eV at 300 K. The two states' parabolas cross 0.52 eV up, which is the classical barrier to capture without light. Any error in HSE06's gap passes into these energies. Stiff modes rule the phonons' mean energy, so the Huang–Rhys factor is a lower bound. In our tests in GaN, this method's emission peaks were 0.15 to 0.9 eV too low.", "No run was made at a negative charge, since the search stops where PBEsol shows no level of the defect's own for more electrons, so such a state isn't ruled out.", "With the Fermi level less than 1.41 eV above the valence-band top its energy is below zero, so it would form until it had pushed the Fermi level back.", "The charge +1 is stable by only 0.09 eV, which is within this method's error, so it may not be stable at all. HSE06 often makes so wide a gap too narrow, by a few tenths of an eV or, in the widest, by over 2 eV, so levels may lie further from one edge or both than is given, and one just inside the true gap may be missed. The edges' error also passes into the formation energies of charged states, and of those with a shallow or localised carrier."]}, "run_times": {"this_property": ["Our DFT code, r²SCAN single point (12 atoms, 36 k-points): 6 s on 4 vCPUs (AMD EPYC).", "Our DFT code, HSE06 single point with band energies (12 atoms, 36 k-points, bands at 2 k-points): 66 s on 16 vCPUs (AMD EPYC).", "Our DFT code, r²SCAN single point with band energies (12 atoms, 100 k-points, bands at 4 k-points): 13 s on 4 vCPUs (AMD EPYC).", "Our DFT code, r²SCAN DFPT Γ-point phonons, permittivity and Born charges with their ground state (12 atoms, 4×4×4 k-mesh, further k-points of its own for the field's response): 51 s on 16 vCPUs (AMD EPYC).", "pydefect, finite-size charge corrections, 8 runs: 2 to 3 s each on 4 vCPUs, summing to 17 s.", "Its runs, timed or not, include those on the perfect crystal, and any on an element, but not those behind its hull of competing phases."]}}